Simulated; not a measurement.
{"material": "I4/mcm Mo₅Si₃(110) on Pm-3m ThRh₃(110)", "family": "joints between two conductors", "design": {"substrate": "ThRh3", "film": "Mo5Si3", "fit": 1}, "method": "One abrupt interface between two stoichiometric slabs in vacuum, at 0 K, with the film strained to the substrate. Indices are on the axes of each space group's standard setting. Each crystal was relaxed beforehand in r²SCAN+rVV10 in VASP. The learned potential PET-MAD ranked its faces and endings, and with D3 chose the arrangement, and but for magnetic metals and some other magnets set the film's thinning and inner displacements and each slab's far face, which DFT holds as they are. r²SCAN+rVV10 in our DFT code (PAW, 480 eV, dipole correction) relaxed up to 6 Å on each side of the interface, and the same atoms of each slab alone, for up to three pairs of endings. The values are those of the pair with the highest work of separation less the cost of its two cuts, which is the potential's less what the bare slabs gain in DFT.", "check_against_measurements": {"summary": "The works were compared with published values for 30 pairs. The 6 pairs of solid elements, whose values rest on estimated surface energies, were 0.27 J/m² off (root mean square), but the 24 of a metal on a carbide, nitride or boride, mostly measured as liquid drops and then raised by 28% (the median by which the solid metals' calculated surface energies exceed their liquids' measured surface tensions), were 1.3 J/m² too high on average, and their differences hardly beat predicting none (1.15 against 1.26 J/m²). The work functions of 41 faces, nearly all of elements, were 0.31 eV off, and 0.11 eV too low on average. Works between other compounds, and the distance, are unchecked. About a fifth of the library was added after this comparison: most of its magnets, ordered alloys and semimetals, every crystal of over 24 atoms, and those with Pr, Nd or a noble gas.", "properties": {"work of separation": {"bar": "missed, with an error in a change of 1.18 J/m², against a bar of 0.45 and 1.44 for predicting no change", "least_change_taken_as_resolved": "1.45 J/m²"}, "contact potential": {"bar": "missed, with an error in a change of 0.41 eV, against a bar of 0.30 and 0.82 for predicting no change", "least_change_taken_as_resolved": "0.45 eV"}}}, "warnings": ["Nothing tests how far the two crystals would react in time, or whether this interface could be grown. Other faces, endings or oxygen contents can give very different values."], "substrate": {"formula": "ThRh3", "space_group": "Pm-3m", "lattice_lengths_A": [4.095, 4.095, 4.095], "face": "(110)", "cells_in_the_ending": 1, "outer_planes_before_relaxing": "Rh₂, ThRh at 1.4 Å, Rh₂ at 2.9 Å", "on_the_relaxed_bare_face": "each element's outermost atom lies at a depth of 0.0 Å for Rh and 1.0 Å for Th", "bare_work_function_eV": 4.28}, "film": {"formula": "Mo5Si3", "space_group": "I4/mcm", "lattice_lengths_A": [9.634, 9.634, 4.892], "face": "(110)", "cells_in_the_ending": 1, "outer_planes_before_relaxing": "Si₂, Mo₂Si at 1.0 Å, Mo₂ at 2.0 Å", "on_the_relaxed_bare_face": "each element's outermost atom lies at a depth of 0.0 Å for Si and 1.1 Å for Mo", "note": "The lattice lengths are the unstrained crystal's, and the bare levels the strained film's.", "bare_work_function_eV": 4.83}, "fit": "3 cells of Mo₅Si₃(110) on 4 of ThRh₃(110), with [1-11] along [1-11], in 94.9 Å² and 160 atoms; the film is strained by −1.8% and −3.3% in the plane and +2.0% along its normal", "values": {"work_of_separation_J_per_m2": 4.76, "shortest_distance_across_A": 2.24, "contact_potential_eV": 0.55}, "standard_errors": {"work_of_separation_J_per_m2": 0.01, "contact_potential_eV": 0.05, "shortest_distance_across_A": 0.01}, "definitions": {"work_of_separation_J_per_m2": "The energy to part the interface into two relaxed slabs, with the film still strained.", "shortest_distance_across_A": "The shortest distance between an atom of the substrate and one of the film.", "contact_potential_eV": "The film's work function less the substrate's, on the bare faces that join.", "standard_errors": "Rough allowances for tied endings, a field in a slab, charge in r²SCAN's bands or a semimetal's gap on the k-mesh. They aren't statistical, and leave out the method's own error."}, "search": ["the learned potential PET-MAD, with D3's dispersion, relaxed 72 placings of 9 pairs of endings, and has a work of separation of 5.07 J/m² for this one", "ThRh₃ ends, before relaxing and in one cell of its face, in Rh₂, ThRh at 1.4 Å, Rh₂ at 2.9 Å", "Mo₅Si₃ ends, before relaxing and in one cell of its face, in Si₂, Mo₂Si at 1.0 Å, Mo₂ at 2.0 Å"], "other_endings": ["in the same DFT with Mo₅Si₃ ending in Si, Mo₂Si at 1.0 Å, Mo₂ at 2.0 Å (the cut goes through a plane of Si₂, and leaves it partly filled, with Si), which ranks 0.07 J/m² behind: contact potential +0.65 eV and work of separation 4.79 J/m², with a bare work function of 4.93 eV for Mo₅Si₃ and Si–Rh nearest across (its joined cell's furthest atom, of Si, moved 2.39 Å; less sure, for a rearranged joined cell and a rearranged bare slab)", "in the same DFT with Mo₅Si₃ ending in Mo₂Si, Mo₂ at 1.0 Å, Mo₂Si₂ at 2.4 Å, which ranks 0.23 J/m² behind: contact potential +0.41 eV and work of separation 4.53 J/m², with a bare work function of 4.69 eV for Mo₅Si₃ and Si–Rh nearest across (its joined cell's furthest atom, of Rh, moved 0.35 Å)", "another pair of endings ties with the first, in this ranking or in the potential's alone, so its values could have come first"], "bonding": "shortest distance across 2.24 Å (Si–Rh, the film's atom first); contacts within 1.17 times their covalent radii and 0.7 Å of both atoms' shortest: Si–Rh 21.1 per nm² at 2.24–2.64 Å, Mo–Rh 12.7 per nm² at 2.56–2.97 Å", "structure": {"cell_A": [[4.095, 5.791, 0.0], [-12.285, 5.791, 0.0], [0.0, 0.0, 38.4]], "symbols": "Th Rh Rh Rh Th Rh Rh Rh Th Rh Rh Rh Th Rh Rh Rh Th Rh Rh Rh Th Rh Rh Rh Th Rh Rh Rh Th Rh Rh Rh Th Rh Rh Rh Th Rh Rh Rh Th Rh Rh Rh Th Rh Rh Rh Th Rh Rh Rh Th Rh Rh Rh Th Rh Rh Rh Th Rh Rh Rh Mo Mo Si Mo Mo Mo Mo Si Si Mo Mo Si Mo Mo Si Si Mo Mo Si Mo Mo Mo Mo Si Si Mo Mo Si Mo Mo Si Si Mo Mo Si Mo Mo Mo Mo Si Si Mo Mo Si Mo Mo Si Si Mo Mo Si Mo Mo Mo Mo Si Si Mo Mo Si Mo Mo Si Si Mo Mo Si Mo Mo Mo Mo Si Si Mo Mo Si Mo Mo Si Si Mo Mo Si Mo Mo Mo Mo Si Si Mo Mo Si Mo Mo Si Si", "substrate_atoms": 64, "positions_from_the_learned_potential_A": [[-8.19, 5.79, 7.19], [-8.19, 8.68, 7.24], [-6.14, 7.2, 8.5], [-6.14, 10.16, 8.5], [-8.19, 8.69, 9.99], [-8.19, 5.79, 9.99], [-6.14, 10.13, 11.45], [-6.14, 7.24, 11.45], [-8.19, 5.79, 12.81], [-8.2, 8.73, 12.85], [-6.13, 7.21, 14.28], [-6.16, 10.17, 14.29], [-8.03, 8.8, 15.68], [-8.19, 5.8, 15.54], [-9.42, 4.92, 17.68], [-6.97, 6.68, 17.69], [-4.09, 5.79, 7.19], [-4.1, 8.68, 7.24], [-2.05, 7.2, 8.5], [-6.14, 4.37, 8.5], [-4.1, 8.69, 9.99], [-4.1, 5.79, 9.99], [-6.14, 4.34, 11.45], [-2.05, 7.24, 11.45], [-4.09, 5.74, 12.92], [-4.09, 8.64, 12.85], [-2.14, 7.11, 14.47], [-6.18, 4.27, 14.34], [-4.26, 8.58, 15.68], [-4.57, 5.68, 16.21], [-6.63, 4.07, 17.23], [-2.37, 6.97, 17.57], [-12.28, 5.79, 7.19], [-0.0, 2.89, 7.24], [-10.24, 7.2, 8.5], [2.05, 4.37, 8.5], [-0.0, 2.9, 9.99], [4.09, 5.79, 9.99], [2.05, 4.34, 11.45], [-10.24, 7.24, 11.45], [0.0, 0.05, 12.92], [0.05, 2.91, 12.91], [-10.2, 7.31, 14.34], [2.14, 4.46, 14.47], [0.27, 2.99, 15.87], [-11.83, 5.92, 16.2], [2.36, 4.63, 17.57], [-9.75, 7.53, 17.23], [0.0, 5.79, 7.19], [-4.1, 2.89, 7.24], [-2.05, 1.41, 8.5], [-2.05, 4.37, 8.5], [-4.1, 2.9, 9.99], [-0.0, 5.79, 9.99], [-2.05, 4.34, 11.45], [-2.05, 1.45, 11.45], [-0.0, 5.79, 12.9], [-4.15, 2.88, 12.91], [-2.08, 1.56, 14.2], [-2.02, 4.22, 14.2], [-4.37, 2.82, 15.86], [-0.0, 5.79, 15.86], [-2.05, 4.45, 16.73], [-2.06, 1.37, 16.74], [2.4, 4.61, 31.01], [0.32, 3.14, 31.02], [-0.01, 5.8, 31.21], [-1.93, 4.45, 30.17], [-2.19, 1.37, 30.17], [0.66, 4.85, 28.76], [2.04, 2.9, 28.76], [3.21, 5.19, 28.74], [-0.5, 2.57, 28.74], [-2.18, 1.38, 27.39], [-1.94, 4.44, 27.39], [-0.01, 5.81, 26.43], [0.27, 3.11, 26.33], [2.43, 4.64, 26.33], [-0.7, 0.98, 25.31], [-2.06, 2.91, 25.32], [1.07, 6.57, 24.29], [-1.1, 5.04, 24.29], [1.35, 3.88, 24.16], [-0.59, 2.51, 23.25], [3.27, 5.24, 23.25], [2.01, 2.9, 21.84], [0.66, 4.83, 21.83], [-2.26, 1.32, 21.84], [-1.86, 4.51, 21.84], [3.25, 5.21, 20.45], [-0.57, 2.51, 20.45], [1.3, 3.78, 19.42], [-1.07, 5.07, 19.43], [1.05, 6.54, 19.43], [-2.06, 2.91, 18.44], [-0.6, 0.97, 18.39], [-4.43, 2.68, 31.01], [-2.41, 7.0, 31.02], [-6.83, 3.87, 31.21], [-4.66, 8.31, 30.17], [-4.92, 5.23, 30.17], [-6.16, 2.92, 28.76], [-0.69, 6.76, 28.76], [-3.62, 3.26, 28.74], [-3.23, 6.43, 28.74], [-4.91, 5.24, 27.39], [-4.67, 8.3, 27.39], [-6.84, 3.88, 26.43], [-2.46, 6.97, 26.33], [-4.39, 2.71, 26.33], [-3.43, 4.84, 25.31], [-4.79, 6.77, 25.32], [-5.76, 4.64, 24.29], [-3.83, 8.9, 24.29], [-1.38, 7.74, 24.16], [-3.3, 6.38, 23.25], [-3.54, 3.31, 23.25], [-0.69, 6.78, 21.83], [-6.13, 2.92, 21.84], [-4.96, 5.2, 21.88], [-4.56, 8.36, 21.87], [-3.55, 3.31, 20.44], [-3.28, 6.4, 20.45], [-1.32, 7.83, 19.41], [-3.82, 8.9, 19.46], [-5.73, 4.7, 19.54], [-4.72, 6.83, 18.3], [-3.52, 4.85, 18.39], [-7.16, 6.54, 31.01], [-9.24, 5.07, 31.02], [-9.56, 7.73, 31.21], [-11.48, 6.38, 30.17], [-7.65, 9.09, 30.17], [-8.89, 6.78, 28.76], [-7.51, 4.83, 28.76], [-6.35, 7.12, 28.74], [-5.96, 10.29, 28.74], [-7.64, 9.1, 27.39], [-11.5, 6.37, 27.39], [-9.57, 7.74, 26.43], [-9.28, 5.04, 26.33], [-7.12, 6.57, 26.33], [-6.16, 8.7, 25.31], [-7.52, 10.63, 25.32], [-8.49, 8.5, 24.29], [-10.65, 6.97, 24.29], [-8.21, 5.81, 24.16], [-6.05, 10.23, 23.25], [-6.27, 7.17, 23.25], [-7.52, 4.85, 21.86], [-8.89, 6.76, 21.86], [-7.75, 9.04, 21.87], [-11.45, 6.41, 21.88], [-6.26, 7.19, 20.53], [-6.05, 10.21, 20.52], [-8.2, 5.8, 19.5], [-10.67, 6.91, 19.53], [-8.49, 8.49, 19.46], [-7.59, 10.58, 18.3], [-6.15, 8.7, 18.42]], "relaxed_positions_A": [[-8.19, 5.79, 7.19], [-8.19, 8.68, 7.24], [-6.14, 7.2, 8.5], [-6.14, 10.16, 8.5], [-8.19, 8.69, 9.99], [-8.19, 5.79, 9.99], [-6.14, 10.13, 11.45], [-6.14, 7.24, 11.45], [-8.19, 5.79, 12.8], [-8.19, 8.72, 12.85], [-6.17, 7.18, 14.28], [-6.12, 10.19, 14.28], [-8.03, 8.81, 15.7], [-8.19, 5.79, 15.59], [-9.45, 4.94, 17.71], [-6.95, 6.66, 17.72], [-4.09, 5.79, 7.19], [-4.1, 8.68, 7.24], [-2.05, 7.2, 8.5], [-6.14, 4.37, 8.5], [-4.1, 8.69, 9.99], [-4.1, 5.79, 9.99], [-6.14, 4.34, 11.45], [-2.05, 7.24, 11.45], [-4.1, 5.75, 12.93], [-4.1, 8.65, 12.85], [-2.16, 7.06, 14.48], [-6.22, 4.27, 14.33], [-4.26, 8.57, 15.7], [-4.55, 5.71, 16.16], [-6.56, 4.07, 17.22], [-2.38, 7.0, 17.57], [-12.28, 5.79, 7.19], [-0.0, 2.89, 7.24], [-10.24, 7.2, 8.5], [2.05, 4.37, 8.5], [-0.0, 2.9, 9.99], [4.09, 5.79, 9.99], [2.05, 4.34, 11.45], [-10.24, 7.24, 11.45], [-0.0, 0.04, 12.93], [0.07, 2.91, 12.88], [-10.17, 7.31, 14.33], [2.15, 4.51, 14.47], [0.25, 2.99, 15.82], [-11.84, 5.88, 16.15], [2.36, 4.6, 17.56], [-9.83, 7.52, 17.22], [0.0, 5.79, 7.19], [-4.1, 2.89, 7.24], [-2.05, 1.41, 8.5], [-2.05, 4.37, 8.5], [-4.1, 2.9, 9.99], [-0.0, 5.79, 9.99], [-2.05, 4.34, 11.45], [-2.05, 1.45, 11.45], [-0.0, 5.79, 12.92], [-4.17, 2.88, 12.88], [-2.08, 1.57, 14.21], [-2.02, 4.21, 14.21], [-4.36, 2.8, 15.82], [0.0, 5.79, 15.88], [-2.07, 4.49, 16.75], [-2.04, 1.32, 16.76], [2.4, 4.6, 31.06], [0.32, 3.13, 31.06], [-0.0, 5.8, 31.26], [-1.92, 4.45, 30.21], [-2.18, 1.36, 30.21], [0.67, 4.85, 28.81], [2.05, 2.89, 28.81], [3.21, 5.18, 28.79], [-0.5, 2.56, 28.79], [-2.17, 1.37, 27.43], [-1.94, 4.44, 27.43], [-0.01, 5.8, 26.48], [0.28, 3.11, 26.38], [2.44, 4.63, 26.38], [-0.69, 0.98, 25.36], [-2.06, 2.91, 25.36], [1.07, 6.56, 24.33], [-1.09, 5.04, 24.33], [1.36, 3.87, 24.21], [-0.59, 2.51, 23.27], [3.27, 5.22, 23.27], [2.0, 2.89, 21.87], [0.67, 4.82, 21.85], [-2.26, 1.3, 21.87], [-1.85, 4.51, 21.87], [3.27, 5.2, 20.46], [-0.58, 2.51, 20.48], [1.3, 3.76, 19.41], [-1.03, 5.07, 19.44], [1.02, 6.53, 19.44], [-2.05, 2.91, 18.43], [-0.57, 0.99, 18.42], [-4.42, 2.67, 31.06], [-2.41, 6.99, 31.06], [-6.83, 3.87, 31.26], [-4.65, 8.31, 30.21], [-4.91, 5.22, 30.21], [-6.16, 2.92, 28.81], [-0.68, 6.75, 28.81], [-3.61, 3.25, 28.79], [-3.23, 6.42, 28.79], [-4.9, 5.23, 27.43], [-4.67, 8.3, 27.43], [-6.83, 3.87, 26.48], [-2.45, 6.97, 26.38], [-4.39, 2.7, 26.38], [-3.42, 4.84, 25.36], [-4.79, 6.77, 25.36], [-5.75, 4.63, 24.33], [-3.82, 8.9, 24.33], [-1.37, 7.73, 24.21], [-3.29, 6.38, 23.27], [-3.52, 3.29, 23.27], [-0.69, 6.78, 21.85], [-6.12, 2.92, 21.87], [-4.95, 5.2, 21.92], [-4.55, 8.36, 21.89], [-3.53, 3.3, 20.48], [-3.29, 6.4, 20.46], [-1.32, 7.84, 19.41], [-3.79, 8.9, 19.46], [-5.76, 4.71, 19.57], [-4.7, 6.83, 18.3], [-3.54, 4.82, 18.42], [-7.15, 6.53, 31.06], [-9.23, 5.06, 31.06], [-9.56, 7.73, 31.26], [-11.47, 6.38, 30.21], [-7.64, 9.08, 30.21], [-8.89, 6.78, 28.81], [-7.51, 4.82, 28.81], [-6.34, 7.11, 28.79], [-5.96, 10.28, 28.79], [-7.63, 9.09, 27.43], [-11.49, 6.37, 27.43], [-9.56, 7.73, 26.48], [-9.28, 5.04, 26.38], [-7.12, 6.56, 26.38], [-6.15, 8.7, 25.36], [-7.52, 10.63, 25.36], [-8.48, 8.49, 24.33], [-10.64, 6.97, 24.33], [-8.2, 5.8, 24.21], [-6.05, 10.23, 23.28], [-6.26, 7.16, 23.28], [-7.52, 4.84, 21.89], [-8.88, 6.76, 21.89], [-7.75, 9.04, 21.89], [-11.44, 6.4, 21.92], [-6.24, 7.19, 20.55], [-6.06, 10.2, 20.55], [-8.2, 5.8, 19.52], [-10.64, 6.89, 19.57], [-8.51, 8.49, 19.46], [-7.6, 10.56, 18.3], [-6.15, 8.69, 18.44]], "largest_force_eV_per_A": 0.039}, "run_times": ["structure search with the learned potential PET-MAD and D3 (160 atoms): 343 s on 16 vCPUs (Intel Xeon).", "r²SCAN+rVV10 relaxation of a slab in our DFT code, 7 runs (64 to 160 atoms): 111 to 554 s each on 16 vCPUs (AMD EPYC).", "r²SCAN+rVV10 single point of a slab in our DFT code, 3 runs (160 atoms): 335 to 610 s each on 60 vCPUs (Intel Xeon).", "r²SCAN+rVV10 single point of a slab in our DFT code, 4 runs (64 to 96 atoms): 153 to 229 s each on 16 vCPUs (AMD EPYC, Intel Xeon)."]}